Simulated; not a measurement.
{"formula": "C10H9Br4N3Pt", "space_group": "P2_1/m", "property": "spin–orbit splittings at the band edges", "method": {"name": "r²SCAN with spin–orbit coupling", "program": "dft", "known_error": "In our tests on 11 semiconductors with no atom heavier than tellurium, r²SCAN's split-off energies were typically 5% under the measured ones (in Carrier and Wei, arXiv:cond-mat/0403409), while its gaps are usually too narrow, and its spin splittings have had only one test against measurement (Sakano et al., arXiv:1205.3005)."}, "notes": ["The bands, and so the gap, were made self-consistent with spin–orbit coupling, with no atom moved.", "The crystal has an inversion, which with time reversal keeps every level twofold, so no band's spins are split.", "Coordinates of k are in the reciprocal axes of the conventional cell."], "caution": "The crystal's structure or ground state is in some doubt; see the notes after the results.", "structure": {"cell": {"a": 6.662, "b": 14.237, "c": 7.822, "beta": 112.55}, "sites": [["Pt", "2e", 0.0221, 0.25, 0.3105], ["C", "4f", 0.1696, 0.1634, 0.0317], ["C", "4f", 0.2204, 0.0889, 0.9389], ["C", "4f", 0.2295, 0.0674, 0.2883], ["C", "4f", 0.2765, 0.0032, 0.0254], ["C", "4f", 0.2892, 0.5071, 0.2064], ["N", "2e", 0.1272, 0.25, 0.9479], ["N", "4f", 0.1624, 0.1501, 0.1996], ["H", "2e", 0.1293, 0.25, 0.8186], ["H", "4f", 0.2162, 0.1008, 0.8008], ["H", "4f", 0.2263, 0.0628, 0.4251], ["H", "4f", 0.3127, 0.5552, 0.9534], ["H", "4f", 0.338, 0.5728, 0.2808], ["Br", "2e", 0.3567, 0.25, 0.5972], ["Br", "2e", 0.6851, 0.25, 0.0237], ["Br", "4f", 0.1497, 0.6303, 0.5622]], "relaxed_in": "r²SCAN+rVV10", "starting_structure": "a measured one from the Crystallography Open Database"}, "values": {"r²SCAN_gap_without_the_coupling_eV": 1.28, "r²SCAN_gap_with_the_coupling_eV": 1.31, "valence_top_at": "near k = (0.58, 0, −0.33)", "conduction_bottom_at": "zone-boundary point k = (0.5, 0, −0.5)", "valence_spin_splitting_meV": 0, "valence_spin_splitting_coefficient_α_eV_Å": 0, "conduction_spin_splitting_meV": 0, "conduction_spin_splitting_coefficient_α_eV_Å": 0}, "ground_state": {"method": "r²SCAN+rVV10", "program": "dft", "energy_above_hull_meV_per_atom": 215, "magnetic_order": "none"}, "notes_on_the_results": {"notes": ["Without the coupling, neither edge is a threefold level that lies clear of the other bands, so no split-off energy is given.", "The remaining notes are on the crystal's structure and ground state.", "In our tests on crystals of molecules, so narrow a gap in r²SCAN+rVV10 was typically 25 to 40% narrower than HSE06's."]}, "run_times": {"this_property": ["r²SCAN single point, 2 runs (54 atoms): 6 s (20 k-points) and 15 s (60 k-points) on 16 vCPUs (AMD EPYC).", "r²SCAN single point with band energies, 2 runs (54 atoms, 20 k-points): 10 s (bands at 22 k-points) and 14 s (bands at 50 k-points) on 16 vCPUs (AMD EPYC).", "r²SCAN+SOC single point with band energies (54 atoms, 20 k-points, with a search for the band edges over many further k-points): 21 s on 16 vCPUs (AMD EPYC).", "Together these used 18 vCPU-minutes."]}}